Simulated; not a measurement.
{"material": "amorphous Ti₅₇Zr₂₃Pb₂₀ oxide", "nominal_atomic_percent": {"O": 64.29, "Pb": 7.14, "Ti": 20.36, "Zr": 8.21}, "how_its_cells_were_made": "The learned potential PET-MAD-S 1.6 cooled 6 melts of about 98 atoms (starting temperature 3400 to 4100 K) at 75 to 89 K/ps, with its pressure corrected to DFT's, to 45% of their starting temperature, and then to 300 K in a few ps. VASP, in r²SCAN+rVV10 without spin, then relaxed each glass's atoms and volume at 0 K. Springs kept the hot anions from pairing. So fast a quench leaves more disorder than a real glass has, and the composition may really crystallise or unmix.", "cells": 6, "density": {"method": "The volume that VASP's r²SCAN+rVV10 gave after the learned potential's quench.", "known_error": "It was 4% from the measured density (root mean square) in 45 oxide glasses and dense films.", "g_per_cm3": 5.37}, "thermal_conductivity": {"method": "Calculated by the harmonic theory of Allen and Feldman, in r²SCAN+rVV10 without spin, by our plane-wave PAW DFT code. That relaxed each cell's atoms again at its volume, to 0.003 eV/Å, and found its force constants by perturbation theory, at 500 eV and Γ. They were interpolated to 4×4×4 wavevectors, with the long-ranged forces of the Born charges. A mode's diffusivity sums its couplings to the others by the heat flux, and we gave that sum's delta function a Gaussian's standard deviation of 1.1 meV, which is four spacings of the lower half of the modes. The modes have Bose–Einstein statistics, and the structure is frozen at every temperature. Anharmonicity, the long free paths of sound waves, any electrons' heat and a film's interfaces are left out.", "known_error": "It usually reads low, and it failed its check on films. For about 55 bulk oxide glasses at room temperature, it gave a median 0.8 of the measured value, and 0.65 to 1.1 for eight in ten. About a quarter of those were measured as diffusivities, which we multiplied by our own heat capacities. For 19 oxide and nitride films the median was 0.8 too, but that range was 0.5 to 1.6, and it predicted the changes between one laboratory's films no better than assuming none. In–Zn and In–Ga–Zn oxides read 0.45 to 0.75, and no oxide of Hf or Zr could be checked. Other temperatures are nearly unchecked, and the cold values can be much lower still, as Si₃N₄'s was at 100 K.", "numerical_tests": "In tests on three to fourteen oxide cells each, other k-points, a higher cutoff or HSE06 moved the value at 300 K by under 2%. Twice the atoms moved Al₂O₃'s by 2%, and SiO₂'s by −1 ± 8%. VASP's force constants, with our own sum, agreed within 3% in two cells.", "at_300_k_w_per_m_k": 0.874, "its_standard_error_over_the_cells": 0.02, "by_cell_at_300_k_w_per_m_k": {"1": 0.924, "2": 0.816, "3": 0.899, "4": 0.837, "5": 0.894, "6": 0.872}, "thermal_diffusivity_at_300_k_mm2_per_s": 0.364, "by_temperature_w_per_m_k": {"100 K": 0.401, "150 K": 0.581, "200 K": 0.713, "250 K": 0.807, "300 K": 0.874, "400 K": 0.958, "500 K": 1.0, "600 K": 1.03}}, "minimum_thermal_conductivity": {"method": "Cahill and Pohl's formula, for comparison, with the speeds of sound from Voigt's averages of VASP's r²SCAN+rVV10 elastic constants. For those a learned potential proposed how the ions follow a strain.", "known_error": "For about 75 oxides and nitrides, the value at 300 K was a median 1.0 times the measured one, and 0.7 to 1.6 for eight in ten. Such cells' Young's moduli average about a fifth under the measured ones, so the speeds are probably a tenth low.", "longitudinal_and_transverse_speeds_km_per_s": [4.94, 2.57], "at_300_k_w_per_m_k": 0.91, "at_high_temperature_w_per_m_k": 1.0}, "thermodynamics": {"method": "Our harmonic sums over the same r²SCAN+rVV10 modes of our DFT code, at constant volume.", "known_error": "They weren't checked against measurements. They leave out anharmonicity, expansion, the glass transition and the configurational entropy.", "heat_capacity_j_per_g_k": {"100 K": 0.185, "150 K": 0.279, "200 K": 0.353, "250 K": 0.407, "300 K": 0.447, "400 K": 0.498, "500 K": 0.527, "600 K": 0.544}, "vibrational_entropy_at_300_k_j_per_k_and_mole_of_atoms": 20.4, "zero_point_energy_mev_per_atom": 67.7}, "vibrations": {"method": "Our sums over the same harmonic r²SCAN+rVV10 modes and Allen–Feldman diffusivities of our DFT code, with the cells pooled. A participation ratio is 1 where all atoms share a mode's energy equally.", "known_error": "They weren't checked against measurements. In four cells of various glasses, VASP's wavenumbers agreed within about 5 cm⁻¹ (root mean square). So small a cell describes the lowest band poorly, and overstates a localised mode's participation ratio.", "columns": ["per cent of the modes", "their mean diffusivity in mm²/s", "per cent of the conductivity at 300 K", "their mean participation ratio at Γ", "per cent of the infrared intensity at Γ, by the Born charges of every cell"], "by_wavenumber_per_cm": {"0 to 50": [3.0, 0.488, 5.3, 0.08, 0.2], "50 to 100": [7.6, 0.359, 9.8, 0.16, 1.2], "100 to 150": [7.5, 0.46, 12.1, 0.38, 1.9], "150 to 200": [8.6, 0.438, 12.8, 0.4, 3.5], "200 to 250": [8.9, 0.393, 11.5, 0.43, 5.8], "250 to 300": [8.5, 0.367, 9.8, 0.45, 8.6], "300 to 350": [8.2, 0.351, 8.5, 0.44, 11.1], "350 to 400": [7.5, 0.325, 6.8, 0.42, 10.1], "400 to 450": [7.1, 0.306, 5.6, 0.4, 9.9], "450 to 500": [6.6, 0.287, 4.6, 0.34, 12.1], "500 to 550": [5.8, 0.285, 3.7, 0.32, 10.3], "550 to 600": [4.9, 0.295, 2.9, 0.31, 7.4], "600 to 650": [4.2, 0.303, 2.3, 0.3, 7.2], "650 to 700": [2.7, 0.292, 1.3, 0.29, 3.4], "700 to 750": [2.7, 0.322, 1.2, 0.31, 2.6], "750 to 800": [2.8, 0.295, 1.1, 0.22, 1.7], "800 to 850": [2.3, 0.205, 0.5, 0.16, 2.0], "850 to 900": [1.0, 0.169, 0.2, 0.08, 0.9], "900 to 950": [0.1, 0.033, 0.0, 0.05, 0.1]}}, "dielectric_response": {"method": "Perturbation theory in r²SCAN+rVV10 by our DFT code, on a shifted 2×2×2 mesh, with the ions' part from the harmonic modes at Γ. One soft mode can dominate that part in a cell, so these are medians over every cell.", "known_error": "These weren't themselves checked against measurements. In 356 oxide cells both constants were a median 2% above those of a method in VASP, whose static constant erred by about 25% against measured oxides. That one was 1.6 to 1.8 times too high for five of nine films with much La or Zr, and only 0.4 to 0.6 of the four highest measured constants, those of Nb₂O₅, SrTa₂O₆, LaLuO₃ and a bismuth borate.", "electronic_dielectric_constant": 5.17, "static_dielectric_constant": 27.2, "mean_born_charges_e": {"O": -2.63, "Pb": 3.33, "Ti": 4.98, "Zr": 5.46}}, "run_times": ["r²SCAN+rVV10 relaxation, perturbation theory with a field and Allen–Feldman sums in our DFT code, 6 runs (98 atoms): 551 to 703 s each on 16 vCPUs (AMD EPYC)."]}